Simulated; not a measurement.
{"formula": "NaAgSr2Cl6", "space_group": "R3", "property": "electric field gradients and quadrupole couplings", "method": {"name": "r²SCAN+rVV10", "program": "dft", "known_error": "In our tests on 74 crystals, 83 quadrupole couplings of various elements lay typically 10% from the measured ones, and within 25% four times in five, though small ones can be far off."}, "notes": ["The gradients are for atoms at rest. Vzz is the tensor's principal value of largest size. A coupling is the size of eQVzz/h, for the isotope's tabulated quadrupole moment Q (Stone, IAEA, INDC(NDS)-0833, 2021). A site's number counts its element's sites in the structure's order.", "The remaining notes are on the crystal's structure and ground state.", "r²SCAN+rVV10 puts Cu's and Ag's filled d levels too high, so such a compound's gap is typically 1 to 2 eV too narrow, and can close."], "caution": "Some of these results are doubtful; see the notes after them.", "values": {"sites": {"Na": {"Vzz_1e21_V_per_m2": 0.138, "asymmetry": 0.0, "isotope": "23Na", "quadrupole_coupling_size_MHz": 0.347, "highest_NQR_line_MHz": 0.174}, "Ag": {"Vzz_1e21_V_per_m2": 1.2, "asymmetry": 0.0}, "Sr1": {"Vzz_1e21_V_per_m2": 1.86, "asymmetry": 0.0, "isotope": "87Sr", "quadrupole_coupling_size_MHz": 13.7, "highest_NQR_line_MHz": 2.29}, "Sr2": {"Vzz_1e21_V_per_m2": 1.55, "asymmetry": 0.0, "isotope": "87Sr", "quadrupole_coupling_size_MHz": 11.4, "highest_NQR_line_MHz": 1.91}, "Cl1": {"Vzz_1e21_V_per_m2": -2.21, "asymmetry": 0.17, "Vzz_axis": "at 66° to its shortest bond (to Na)", "isotope": "35Cl", "quadrupole_coupling_size_MHz": 4.37, "highest_NQR_line_MHz": 2.19}, "Cl2": {"Vzz_1e21_V_per_m2": -3.3, "asymmetry": 0.95, "Vzz_axis": "at 90° to its shortest bond (to Ag)", "isotope": "35Cl", "quadrupole_coupling_size_MHz": 6.52, "highest_NQR_line_MHz": 3.72}}}, "structure": {"cell": {"a": 7.106, "c": 18.941}, "sites": [["Na", "3a", 0, 0, 0], ["Ag", "3a", 0, 0, 0.4985], ["Sr", "3a", 0, 0, 0.2018], ["Sr", "3a", 0, 0, 0.7005], ["Cl", "9b", 0.0238, 0.709, 0.5972], ["Cl", "9b", 0.0235, 0.3143, 0.0973]], "relaxed_in": "r²SCAN+rVV10", "starting_structure": "a calculated one from the Alexandria database"}, "ground_state": {"method": "r²SCAN+rVV10", "program": "dft", "energy_above_hull_meV_per_atom": 63, "magnetic_order": "none"}, "notes_on_the_results": {"notes": ["By Löwdin's projections, Cl1's p orbital along the axis of Vzz holds 1.88 electrons, and the two across it 1.85 each on average; Cl2's p orbital along the axis of Vzz holds 1.89 electrons, and the two across it 1.84 each on average. These counts move charge from anions to cations, so they compare only between sites with like neighbours, and to about 0.03 electron. In our tests an imbalance of under 0.2 electron followed the gradient poorly.", "Where the asymmetry is near 1, Vzz's sign and axis say little."]}, "run_times": {"this_property": ["r²SCAN+rVV10 single point with electric field gradients (10 atoms, 162 k-points): 37 s on 4 vCPUs (Intel Xeon).", "r²SCAN+rVV10 single point (10 atoms, 162 k-points): 55 s on 4 vCPUs (Intel Xeon).", "Together these used 6.1 vCPU-minutes."]}}